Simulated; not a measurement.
{"formula": "Na3Sc2InO6", "space_group": "C2/m", "property": "relaxed structure and formation energy", "method": {"name": "r²SCAN", "program": "dft", "known_error": "On oxides and halides in our tests, it missed measured formation enthalpies by 0.07 eV per atom and volumes by 1% on average. Its competing phases and elements may have used any of our builds. Put on one zero, their energies agreed within 0.13 meV per atom in nine of ten, but about one magnetic run in fifty ended in another state."}, "notes": ["A learned potential took the relaxation's first steps, and DFT finished it. No distortion of lower symmetry was looked for, except any that an order of spins or orbitals brings, so the crystal may be unstable against one.", "The hull is built from a list of measured and predicted phases of these elements, in the same method. Most of those were relaxed by a learned potential and then loosely by DFT, which in a few left the potential's cell as it was.", "In our tests the cohesive energies of 22 transition metals missed by 0.4 eV per atom on average, and a compound carries its elements' errors in proportion.", "A label such as Na1 counts that element's sites, in the structure's order.", "The formation energy is relative to bcc Na, hcp Sc (ferromagnetic in r²SCAN, unlike the real metal; the moments lower that metal by about 40 meV per Sc atom), tetragonal In and O₂ molecules.", "Our list of phases has no other structure of this formula, so none was compared.", "The gap in r²SCAN is typically 20 to 30% too narrow, by our tests."], "values": {"formation_energy_eV_per_atom": -2.683, "energy_above_hull_meV_per_atom": 20, "cohesive_energy_eV_per_atom": 5.24, "band_gap_eV": 4.3, "gap_is_direct": false, "least_direct_gap_eV": 4.4, "density_g_per_cm3": 4.3, "volume_Å3_per_atom": 11.89, "magnetic_order": "none", "dimensions_of_bonding": 3, "is_polar": false, "nearest_neighbours_Å": {"Sc–O": 2.14, "In–O": 2.2, "Na–O": 2.38}, "neighbours": {"Na1": "6 O (2 at 2.38 and 4 at 2.44 Å) [NaO₆ octahedron, angles 81 to 99°]", "Na2": "6 O (2 at 2.39 and 4 at 2.44 Å) [NaO₆ octahedron, angles 81 to 99°]", "Sc": "6 O at 2.14 Å [ScO₆ octahedron, angles 84 to 95°]", "In": "6 O at 2.20 Å [InO₆ octahedron, angles 84 to 96°]", "O1": "2 Sc at 2.14 Å, 1 In at 2.20 Å and 3 Na (1 at 2.38 and 2 at 2.44 Å)", "O2": "2 Sc at 2.14 Å, 1 In at 2.20 Å and 3 Na (1 at 2.39 and 2 at 2.44 Å)"}, "shortest_distances_of_other_pairs_Å": {"Na–Na": 3.17, "Sc–In": 3.18, "Sc–Sc": 3.18, "Na–In": 3.28, "Na–Sc": 3.28}, "lowest_mixture_of_other_formulas": [{"formula": "NaScO2", "space_group": "R-3m", "share_of_atoms": 0.667, "formation_energy_eV_per_atom": -3.114, "structure_is_from": "the Materials Project"}, {"formula": "NaInO2", "space_group": "R-3m", "share_of_atoms": 0.333, "formation_energy_eV_per_atom": -1.88, "structure_is_from": "the Materials Project"}], "energy_above_that_mixture_meV_per_atom": 20}, "structure": {"cell": {"a": 5.511, "b": 9.544, "c": 5.73, "beta": 108.71}, "sites": [["Na", "2a", 0, 0, 0], ["Na", "4g", 0, 0.3337, 0], ["Sc", "4h", 0, 0.1667, 0.5], ["In", "2d", 0, 0.5, 0.5], ["O", "4i", 0.2276, 0, 0.7093], ["O", "8j", 0.2406, 0.329, 0.7084]], "relaxed_in": "r²SCAN", "before_relaxation": {"source": "a calculated one from the Alexandria database", "space_group": "C2/m", "cell": {"a": 5.568, "b": 9.644, "c": 5.822, "beta": 108.62}, "sites": [["Na", "2a", 0, 0, 0], ["Na", "4g", 0, 0.3338, 0], ["Sc", "4h", 0, 0.1667, 0.5], ["In", "2d", 0, 0.5, 0.5], ["O", "4i", 0.2259, 0, 0.7084], ["O", "8j", 0.241, 0.3283, 0.7074]]}}, "notes_on_the_results": {"notes": ["Through its 6 O, each Na shares edges with 6 Na, 4 Sc and 2 In, and corners with 4 Sc and 2 In. Through its 6 O, Sc shares edges with 6 Na, 3 Sc and 3 In, and corners with 6 Na. Through its 6 O, In shares edges with 6 Na and 6 Sc, and corners with 6 Na.", "No moments survive from a start with parallel spins.", "The band gap is indirect, from the zone-boundary point k = (0, 1, 0) to Γ. The least direct gap lies at Γ. Here k is in the reciprocal axes of the conventional cell."]}, "run_times": {"relaxation_and_ground_state": ["The learned potential PET-MAD, first guess at the structure, which DFT may not use (12 atoms): 11 s on 4 vCPUs (AMD EPYC).", "r²SCAN single point, 2 runs (12 atoms): 7 s (4×4×4 k-mesh, spin-polarised) and 13 s (256 k-points) on 4 vCPUs.", "r²SCAN relaxation (12 atoms, 4×4×4 k-mesh, 5 steps): 9 s on 4 vCPUs (Intel Xeon).", "r²SCAN single point with band energies (12 atoms, 4×4×4 k-mesh, bands at 150 k-points): 4 s on 16 vCPUs (AMD EPYC).", "r²SCAN single point with band energies (12 atoms, 4×4×4 k-mesh, bands at 10 k-points): 5 s on 4 vCPUs (AMD EPYC).", "Together these used 4.1 vCPU-minutes."]}}